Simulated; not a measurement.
{"material": "amorphous SiO₂/largely crystalline HfO₂ with an oxide layer of 75% Dy and 25% Cs", "family": "dipole layers between amorphous silica and largely crystalline hafnia", "design": {"dopant": "Dy", "codopant": "Cs", "share": 25}, "added_cations_1e14_per_cm2": {"Cs": 1.81, "Dy": 5.44}, "method": "Learned potentials made this structure. NEP89 quenched the two films, and PET-MAD relaxed them, and then, with every mass set to 25 u, melted the middle of the stack at 5000 K, held it at 3200 K for 4.5 ps, cooled it to 1400 K in 9 ps and then to 100 K, and relaxed it. r²SCAN in our DFT code at 500 eV (PAW, Γ point, dipole correction) then relaxed it for up to 12 steps, towards 0.12 eV/Å. Atoms tagged 0 stayed where the potentials put them, and those tagged 2 moved as one body. The undoped stacks' and crystalline oxides' values were calculated beforehand in our DFT code, with the same PAW files. A threshold shift is the vacuum step of a blank, which is the same stack with a layer of HfO₂, less this stack's. The learned potential is poor for open 4f shells, so it melted Y in place of Dy, and only the DFT relaxation tells the two apart. There Dy is trivalent, with its 4f electrons held in the core, so their levels are left out of the gap.", "check_against_measurements": "This method missed its check: for six elements, differences between mean shifts were 0.32 V off, where 0.25 was allowed and predicting no change gives 0.44. That supports a large change's direction, and not its size. The other quantities are unchecked. No measured shift was compared for Cs. Measured with Dy alone, in other stacks: about −0.25 V from a 1 nm cap, of which an unknown share reached the interface (Van Elshocht et al., Journal of Vacuum Science and Technology B 27, 209, 2009).", "limits": "There is no silicon channel, gate metal or fixed charge, and the layer was put at the interface by hand. The potentials have no explicit long-range electrostatics. PET-MAD's energies favour large dipoles more than r²SCAN's do, so it probably exaggerates differences between layers. The slab's free faces can set its gap. The melt's height is fixed by an assumed volume for each oxide, which the added thickness mostly repeats.", "note": "This is one small glass. Its step scatters from glass to glass by 0.6 to 1.2 V, depending on the layer, so only the mean of many is a prediction. A state's shares are as our DFT code divides it among the atoms, and another division would give other shares.", "caution": "Some of these results are doubtful; see the notes after them.", "zero_of_the_shifts": "The blank only adds HfO₂ to HfO₂, which should shift nothing, yet its vacuum step lies 0.26 ± 0.05 V from that of the stack with no layer, for an unknown cause. So the zero of these shifts is unsure by about that much, and those from the blank were mostly more negative than the measured ones.", "threshold_shift_of_all_cells_V": {"mean": -0.76, "standard_error": 0.079, "cells": 125, "mean_from_the_stack_with_no_layer": -0.489}, "r2SCAN": {"vacuum_step_hafnia_less_silica_eV": 0.141, "slab_gap_eV": 3.736, "highest_filled_state_shares": {"O": 0.92, "Si": 0.0, "Hf": 0.01, "Dy": 0.04, "Cs": 0.03}, "lowest_empty_state_shares": {"O": 0.66, "Si": 0.29, "Hf": 0.0, "Dy": 0.02, "Cs": 0.02}, "threshold_shift_V": -1.492, "largest_force_left_eV_per_angstrom": 0.081, "dopants": {"Cs": {"effective_coordination_number": 5.81, "oxygen_bond_angstrom": 3.106, "share_of_its_oxygens_on_Si": 0.57, "share_of_its_oxygens_on_Hf": 0.29}, "Dy": {"effective_coordination_number": 5.2, "oxygen_bond_angstrom": 2.254, "share_of_its_oxygens_on_Si": 0.1, "share_of_its_oxygens_on_Hf": 0.81}}, "Si_O_Si_bridges": 47, "oxygens_on_one_Si": 2, "O_O_bonds": 0}, "structure_from_the_learned_potentials": {"cell_angstrom": [10.5, 10.5, 29.0], "elements": "O O O O Si O O Si O Si O Si O O O O O Si Si O O Si Si Si O Si O O O Si O O O Si Si O O O Si O Si O O Si O Si O O Si O O O O O Si O O O O O O Si O Si Si O O O Si O O Si O O Hf O O O O O Hf O Hf Hf O O O Hf Hf O Hf Hf O O Hf Hf O O O O O O O O O Hf O O Hf Hf O O O O O O O Hf O O O Hf Hf Hf O Hf Hf O O O Hf O O O Hf O O O Hf O Hf O Hf O Dy O Cs O Dy O Dy O O O Dy O Dy Dy O O O Cs", "tags": "111010101100111010101010011111110101000001110000000000011001110011110001112212122212112122222111111122121221212212112121112111222212211221112122111111111111111111", "positions_angstrom": [[2.627, 5.671, 11.209], [7.746, 8.367, 9.369], [9.859, 2.327, 11.835], [5.884, 2.443, 5.277], [0.846, 1.731, 11.471], [0.564, 1.267, 5.192], [7.287, 1.886, 11.666], [8.22, 1.629, 8.077], [8.758, 6.036, 9.209], [3.859, 5.173, 10.202], [4.979, 0.571, 7.043], [3.121, 4.092, 7.46], [6.705, 9.645, 11.389], [1.153, 7.927, 11.664], [1.059, 6.738, 9.324], [8.508, 2.124, 5.038], [9.273, 9.206, 11.43], [9.2, 8.319, 5.654], [1.494, 8.205, 8.758], [8.0, 7.351, 5.048], [5.708, 1.268, 9.381], [5.835, 0.018, 8.296], [7.861, 8.568, 10.972], [1.862, 1.843, 8.554], [3.276, 1.653, 5.408], [4.386, 7.765, 8.851], [8.602, 2.177, 9.517], [3.159, 4.965, 8.785], [10.334, 5.693, 11.369], [1.2, 6.449, 10.916], [8.187, 4.291, 11.154], [0.546, 9.292, 9.491], [7.012, 6.582, 7.326], [8.78, 5.755, 10.81], [3.934, 6.487, 5.947], [2.998, 8.435, 9.349], [9.583, 1.3, 7.274], [5.411, 6.386, 5.253], [4.66, 1.943, 6.227], [0.157, 7.94, 5.005], [6.974, 6.236, 5.724], [0.942, 0.098, 11.768], [3.234, 1.79, 9.449], [8.506, 2.682, 11.034], [1.915, 0.639, 7.463], [9.534, 1.0, 5.671], [1.792, 3.168, 7.592], [2.84, 7.321, 5.088], [8.152, 7.243, 8.286], [7.395, 0.229, 7.889], [2.162, 9.77, 5.202], [4.149, 7.168, 7.389], [7.429, 4.682, 5.406], [3.195, 5.057, 6.172], [1.643, 8.293, 5.585], [4.817, 1.212, 11.661], [4.781, 6.554, 9.936], [9.048, 9.944, 5.403], [7.467, 2.858, 7.319], [7.931, 6.992, 11.534], [4.613, 3.745, 10.56], [6.34, 0.654, 12.087], [4.41, 3.12, 7.316], [1.981, 0.748, 5.817], [4.58, 2.066, 10.275], [0.833, 1.874, 9.809], [5.384, 9.043, 8.753], [1.895, 2.369, 12.479], [7.337, 3.072, 5.711], [9.196, 7.953, 7.257], [1.437, 8.235, 7.182], [0.349, 9.272, 11.108], [2.212, 8.732, 18.494], [0.371, 8.688, 20.315], [2.176, 0.521, 23.567], [0.424, 6.92, 23.991], [3.906, 3.242, 20.281], [2.18, 9.768, 21.983], [4.899, 0.201, 17.751], [5.677, 9.775, 21.979], [9.175, 0.522, 23.565], [5.677, 7.248, 22.18], [9.258, 10.027, 19.734], [5.676, 0.525, 23.563], [7.424, 8.6, 20.309], [7.207, 6.306, 16.914], [5.676, 1.998, 22.173], [7.78, 2.083, 18.275], [7.427, 8.362, 22.463], [7.427, 4.48, 23.936], [5.676, 5.775, 23.568], [0.428, 3.108, 22.465], [3.928, 4.479, 23.94], [1.998, 6.012, 18.63], [7.682, 7.28, 18.658], [0.638, 1.942, 17.447], [3.513, 7.526, 16.77], [3.706, 0.229, 14.886], [0.865, 6.443, 16.16], [2.245, 3.31, 18.288], [0.426, 4.478, 23.936], [9.177, 7.243, 22.17], [0.393, 0.738, 19.978], [7.43, 6.922, 23.99], [7.3, 0.5, 19.491], [7.427, 3.112, 22.462], [2.176, 7.241, 22.177], [5.756, 3.03, 18.462], [3.925, 8.36, 22.467], [9.098, 4.524, 19.851], [7.427, 9.73, 23.938], [0.425, 9.727, 23.934], [4.784, 5.442, 17.996], [2.176, 1.991, 22.175], [3.978, 0.614, 20.06], [3.976, 8.578, 20.36], [3.924, 6.92, 23.995], [5.574, 4.591, 19.84], [9.178, 1.994, 22.175], [4.026, 2.66, 16.283], [3.946, 5.808, 20.33], [2.28, 4.504, 19.92], [3.926, 3.111, 22.465], [5.446, 7.121, 16.286], [7.518, 3.234, 20.258], [2.027, 10.128, 19.957], [2.176, 5.771, 23.568], [5.676, 4.526, 21.981], [3.926, 1.671, 23.991], [3.928, 9.729, 23.94], [3.93, 1.971, 18.491], [7.425, 1.672, 23.988], [9.174, 9.771, 21.98], [1.13, 3.3, 15.937], [5.6, 9.828, 19.706], [9.177, 4.52, 21.979], [0.426, 1.669, 23.994], [9.284, 3.444, 18.143], [3.732, 7.217, 18.869], [2.245, 0.806, 18.159], [9.176, 5.774, 23.562], [0.434, 3.779, 20.364], [0.427, 8.357, 22.462], [2.179, 4.52, 21.984], [5.706, 3.974, 16.418], [6.452, 0.455, 13.625], [9.287, 4.869, 14.931], [5.824, 8.748, 15.379], [2.385, 1.934, 14.635], [4.748, 5.546, 15.23], [5.796, 0.415, 15.601], [9.057, 8.714, 18.182], [5.668, 8.081, 18.392], [1.14, 0.654, 15.942], [0.416, 7.478, 17.969], [7.205, 5.736, 19.87], [2.869, 9.782, 16.607], [2.44, 5.122, 16.533], [7.096, 2.181, 16.392], [9.481, 6.22, 18.93], [9.397, 0.887, 17.943], [4.075, 8.498, 12.836]]}, "structure_after_r2SCAN": {"cell_angstrom": [10.5, 10.5, 29.0], "elements": "O O O O Si O O Si O Si O Si O O O O O Si Si O O Si Si Si O Si O O O Si O O O Si Si O O O Si O Si O O Si O Si O O Si O O O O O Si O O O O O O Si O Si Si O O O Si O O Si O O Hf O O O O O Hf O Hf Hf O O O Hf Hf O Hf Hf O O Hf Hf O O O O O O O O O Hf O O Hf Hf O O O O O O O Hf O O O Hf Hf Hf O Hf Hf O O O Hf O O O Hf O O O Hf O Hf O Hf O Dy O Cs O Dy O Dy O O O Dy O Dy Dy O O O Cs", "tags": "111010101100111010101010011111110101000001110000000000011001110011110001112212122212112122222111111122121221212212112121112111222212211221112122111111111111111111", "positions_angstrom": [[2.586, 5.634, 11.191], [7.728, 8.358, 9.365], [9.819, 2.281, 11.816], [5.884, 2.443, 5.277], [0.804, 1.697, 11.442], [0.564, 1.267, 5.192], [7.264, 1.814, 11.795], [8.22, 1.629, 8.077], [8.734, 6.013, 9.191], [3.843, 5.165, 10.207], [4.979, 0.571, 7.043], [3.121, 4.092, 7.46], [6.673, 9.608, 11.398], [1.092, 7.88, 11.637], [1.051, 6.709, 9.297], [8.508, 2.124, 5.038], [9.229, 9.164, 11.434], [9.2, 8.319, 5.654], [1.472, 8.186, 8.76], [8.0, 7.351, 5.048], [5.698, 1.274, 9.369], [5.835, 0.018, 8.296], [7.82, 8.528, 10.979], [1.862, 1.843, 8.554], [3.276, 1.653, 5.408], [4.366, 7.768, 8.856], [8.522, 2.113, 9.553], [3.164, 4.961, 8.78], [10.297, 5.63, 11.316], [1.157, 6.404, 10.892], [8.129, 4.238, 11.137], [0.499, 9.255, 9.481], [7.012, 6.582, 7.326], [8.738, 5.702, 10.791], [3.934, 6.487, 5.947], [2.975, 8.438, 9.345], [9.583, 1.3, 7.274], [5.411, 6.386, 5.253], [4.66, 1.943, 6.227], [0.157, 7.94, 5.005], [6.974, 6.236, 5.724], [0.887, 0.064, 11.752], [3.225, 1.806, 9.442], [8.438, 2.622, 11.073], [1.915, 0.639, 7.463], [9.534, 1.0, 5.671], [1.792, 3.168, 7.592], [2.84, 7.321, 5.088], [8.152, 7.243, 8.286], [7.395, 0.229, 7.889], [2.162, 9.77, 5.202], [4.149, 7.168, 7.389], [7.429, 4.682, 5.406], [3.195, 5.057, 6.172], [1.643, 8.293, 5.585], [4.778, 1.184, 11.632], [4.754, 6.556, 9.937], [9.048, 9.944, 5.403], [7.467, 2.858, 7.319], [7.885, 6.94, 11.499], [4.611, 3.741, 10.557], [6.256, 0.587, 12.142], [4.41, 3.12, 7.316], [1.981, 0.748, 5.817], [4.57, 2.064, 10.273], [0.807, 1.84, 9.78], [5.366, 9.046, 8.743], [1.855, 2.331, 12.435], [7.337, 3.072, 5.711], [9.196, 7.953, 7.257], [1.437, 8.235, 7.182], [0.298, 9.231, 11.101], [1.599, 8.415, 18.415], [-0.254, 8.318, 20.226], [1.544, 0.168, 23.505], [-0.209, 6.567, 23.929], [3.263, 2.91, 20.216], [1.547, 9.415, 21.921], [4.248, -0.145, 17.668], [5.044, 9.422, 21.918], [8.543, 0.169, 23.503], [5.044, 6.895, 22.118], [8.642, 9.678, 19.693], [5.044, 0.172, 23.502], [6.791, 8.247, 20.246], [6.561, 5.921, 16.873], [5.044, 1.645, 22.112], [7.191, 1.76, 18.245], [6.795, 8.009, 22.401], [6.794, 4.127, 23.874], [5.043, 5.422, 23.506], [-0.205, 2.754, 22.403], [3.295, 4.126, 23.878], [1.371, 5.692, 18.57], [7.061, 6.935, 18.608], [0.063, 1.639, 17.325], [2.915, 7.224, 16.691], [3.25, -0.052, 14.835], [0.25, 6.117, 16.116], [1.621, 2.991, 18.214], [-0.206, 4.124, 23.874], [8.544, 6.89, 22.108], [-0.24, 0.366, 20.008], [6.797, 6.569, 23.928], [6.677, 0.147, 19.405], [6.795, 2.759, 22.4], [1.544, 6.888, 22.115], [5.129, 2.701, 18.418], [3.293, 8.007, 22.405], [8.474, 4.195, 19.796], [6.794, 9.377, 23.876], [-0.208, 9.374, 23.872], [4.133, 5.108, 17.929], [1.544, 1.638, 22.114], [3.372, 0.281, 20.0], [3.342, 8.241, 20.296], [3.292, 6.567, 23.933], [4.934, 4.266, 19.794], [8.545, 1.641, 22.114], [3.407, 2.381, 16.251], [3.316, 5.48, 20.27], [1.638, 4.173, 19.857], [3.293, 2.758, 22.403], [4.837, 6.79, 16.222], [6.915, 2.88, 20.185], [1.399, 9.786, 19.907], [1.543, 5.418, 23.507], [5.043, 4.173, 21.92], [3.293, 1.318, 23.929], [3.295, 9.376, 23.878], [3.306, 1.645, 18.452], [6.793, 1.319, 23.927], [8.541, 9.418, 21.918], [0.56, 3.012, 15.841], [4.981, 9.478, 19.661], [8.545, 4.167, 21.917], [-0.206, 1.316, 23.932], [8.655, 3.151, 18.066], [3.099, 6.891, 18.805], [1.606, 0.49, 18.121], [8.544, 5.42, 23.501], [-0.196, 3.434, 20.293], [-0.205, 8.004, 22.4], [1.546, 4.166, 21.922], [5.119, 3.665, 16.393], [6.169, 0.3, 13.666], [8.682, 4.562, 14.994], [5.321, 8.392, 15.287], [1.952, 1.698, 14.625], [4.141, 5.22, 15.18], [5.3, 0.044, 15.592], [8.417, 8.384, 18.11], [5.045, 7.743, 18.325], [0.64, 0.379, 15.842], [-0.205, 7.161, 17.921], [6.572, 5.388, 19.81], [2.307, 9.491, 16.555], [1.855, 4.826, 16.474], [6.491, 1.856, 16.374], [8.854, 5.897, 18.881], [8.834, 0.585, 17.905], [3.929, 8.462, 12.736]]}, "notes_on_the_results": {"known_limit": "Where our DFT code holds a lanthanide's 4f shell in the core, it uses pslibrary's PAW files with an added f projector. That projector was set by agreement with VASP, so a repeat in VASP isn't wholly independent. "}, "run_times": ["melt and quench of 2 cells with the learned potential PET-MAD, 64 runs (162 atoms): 1,912 to 5,877 s each on 4 vCPUs (AMD EPYC, Intel Xeon).", "r²SCAN relaxation in our DFT code, 126 runs (162 atoms): 134 to 1,678 s each on 16 vCPUs (AMD EPYC, Intel Xeon).", "HSE06 single point in our DFT code, 4 runs (162 atoms): 499 to 772 s each on 16 vCPUs (AMD EPYC)."]}